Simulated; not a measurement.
{"conductor": "ZrN (rock salt)", "boundary": "Σ17 (410)[001] symmetric tilt boundary", "disorientation_deg": 28.1, "series": ["The resistance of grain boundaries in ZrN (rock salt): symmetric tilt about [001]", "The resistance of the Σ17 (410)[001] symmetric tilt boundary in cubic conductors"], "method": "Landauer transmission at zero bias between two semi-infinite perfect crystals, from plane-wave PAW DFT in our DFT code, in r²SCAN, PBEsol and LDA, all on one structure. The junction's potential comes from a slab of 172 atoms, with about 15 Å or more of each crystal, k-points that span 57 Å or more, Fermi–Dirac occupations at 300 K and no search for lower electronic states. Each crystal's potential comes from a bulk run of its own. The plane waves fade out smoothly around 510 eV in r²SCAN, 480 eV in PBEsol and 510 eV in LDA. The conductance per area, G, is averaged over the electrons' energies at 300 K, with the atoms at rest, and is summed over 268 inequivalent k-points in r²SCAN, which the program refined. With G₁ and G₂ the perfect crystals' ballistic conductances, the specific resistance is 1/G − (1/G₁ + 1/G₂)/2, a formula that takes the arriving electrons' directions to be randomised. G is both spins' sum, as if they mixed freely in the crystals. 1 fΩ m² is 10⁻¹⁵ Ω m². In r²SCAN, PBEsol and LDA we left out the program's second self-consistent run, at 300 K and on refined k-points.", "structure_found_by": "The clean boundary is flat, ordered and at 0 K. 459 trials on interatomic potentials, ranked by the learned potential PET-MAD, proposed its forms, at the crystal's own composition. r²SCAN relaxed the best in a periodic bicrystal, whose boundaries are about 13 Å apart, and this is the lowest that ended soundly, or the simplest that ties with it. It was then set between two perfect crystals at r²SCAN's lattice, which were held at the offset of that bicrystal's grains, and r²SCAN relaxed the 19 Å between them again, in a slab with about 7 Å or more of each.", "tests": "On 15 ordered grain boundaries in 11 conductors, 25 Å of each crystal in the slab changed the resistance by at most 0.5%. Relaxing a region about 10 Å thicker around each of those boundaries changed its resistance by at most 2%. As a second code, SIESTA with TBtrans repeated 200 of our smaller ordered boundaries in PBEsol, on the same structures and by the same formula. Of those, 95 had a guest, and 183 were drawn at random. It gave no result on 2 more. Our DFT code's whole resistance differed from SIESTA's by a median 1.3%, and by at most 20%.", "lab_check": "We found no usable measurement of the resistance of a boundary or fault in such a compound. On elemental metals' clean boundaries this method missed its lab check, as in earlier studies, since real polycrystals resisted up to several times as much.", "doubts": ["Some of these results are doubtful; see the notes after them."], "results": {"r²SCAN": {"specific_resistance_fOhm_m2": 1.24, "conductance_per_fOhm_m2": 0.4618, "perfect_crystal's_ballistic_conductance_per_fOhm_m2": 1.08, "percent_of_channels_reflected": 57.1, "specific_resistance_by_spin_fOhm_m2": {"up": 2.47, "down": 2.47}, "program's_estimate_of_the_k_sum's_error_in_the_conductance_percent": 0.9}, "PBEsol": {"specific_resistance_fOhm_m2": 1.2, "conductance_per_fOhm_m2": 0.47, "perfect_crystal's_ballistic_conductance_per_fOhm_m2": 1.07, "percent_of_channels_reflected": 56.2, "specific_resistance_by_spin_fOhm_m2": {"up": 2.39, "down": 2.39}, "program's_estimate_of_the_k_sum's_error_in_the_conductance_percent": 0.9}, "LDA": {"specific_resistance_fOhm_m2": 1.19, "conductance_per_fOhm_m2": 0.4705, "perfect_crystal's_ballistic_conductance_per_fOhm_m2": 1.07, "percent_of_channels_reflected": 56.2, "specific_resistance_by_spin_fOhm_m2": {"up": 2.39, "down": 2.39}, "program's_estimate_of_the_k_sum's_error_in_the_conductance_percent": 0.9}}, "range_across_methods_as_percent_of_their_mean": 3.4, "resistivity_that_one_such_boundary_across_a_line_every_10_nm_would_add_uOhm_cm": {"r²SCAN": 12.4, "PBEsol": 12.0, "LDA": 11.9}, "copper_calculated_likewise": {"boundary": "Σ5 (210)[001] symmetric tilt boundary", "specific_resistance_fOhm_m2": {"r²SCAN": 0.142, "PBEsol": 0.14, "LAK": 0.146}, "this_boundary's_over_that": {"r²SCAN": 8.7, "PBEsol": 8.6}}, "the_boundary": {"about": "In r²SCAN, for the clean boundary in the periodic bicrystal. A bond joins unlike atoms within 2.87 Å. An atom is disturbed if its neighbours lie, as a root mean square, over a tenth of the shortest bond from their places in either grain.", "lattice_constants_A": [4.586, 4.586, 4.586], "energy_J_m2": 2.247, "excess_volume_A3_per_A2": 1.19, "repeat's_area_A2": 43.4, "the_boundary's_plane_is": "a glide plane", "disturbed_atoms_per_nm2": 46.1, "net_bonds_missing_per_nm2": 13.8, "shortest_distances_A": {"bicrystal": {"N–N": 2.99, "N–Zr": 2.1, "Zr–Zr": 3.04}, "bulk": {"N–N": 3.24, "N–Zr": 2.29, "Zr–Zr": 3.24}}}, "its_electrons": {"method": "r²SCAN", "percent_reflected_at_0.15_eV_below_the_Fermi_level_at_it_and_0.15_eV_above": [58, 57, 56], "least_and_most_Bader_charge_e": {"between_the_crystals": {"N": [-2.0, -1.87], "Zr": [1.82, 2.1]}, "in_the_lower_crystal": {"N": -1.98, "Zr": 1.97}}, "least_and_most_moment_muB": {"N": [-0.01, 0.01], "Zr": [-0.19, 0.19]}}, "structure": {"repeat_in_the_plane_A": [[4.5859, 0.0, 0.0], [2.2929, 9.454, 0.0]], "lower_crystal": {"fills_the_heights_below_A": 3.933, "vectors_A": [[-4.5859, 0.0, 0.0], [-2.2929, -9.454, 0.0], [-2.2929, -2.2245, 0.5561]], "atoms_A": [["Zr", 3.439, 7.508, 3.654], ["N", 5.732, 5.839, 6.435]]}, "atoms_between_A": [["N", 3.439, 5.279, 4.204], ["Zr", 5.732, 5.284, 4.223], ["N", 1.146, 3.059, 4.779], ["Zr", 3.439, 3.057, 4.771], ["N", 3.439, 0.836, 5.326], ["Zr", 1.146, 0.827, 5.321], ["N", 3.439, 8.064, 5.877], ["Zr", 5.732, 8.067, 5.874], ["N", 5.732, 5.833, 6.407], ["Zr", 3.439, 5.834, 6.422], ["N", 3.439, 3.607, 6.993], ["Zr", 1.146, 3.611, 7.028], ["N", 1.146, 1.388, 7.556], ["Zr", 3.439, 1.392, 7.55], ["N", 5.732, 8.611, 8.097], ["Zr", 3.439, 8.622, 8.112], ["Zr", 5.732, 6.378, 8.608], ["N", 3.439, 6.401, 8.675], ["Zr", 3.439, 4.153, 9.216], ["N", 1.146, 4.191, 9.274], ["Zr", 1.146, 1.967, 9.789], ["N", 3.439, 1.967, 9.838], ["N", 3.439, 9.143, 10.268], ["Zr", 5.732, 9.113, 10.341], ["Zr", 3.439, 6.867, 10.836], ["N", 5.732, 6.913, 10.816], ["Zr", 5.732, 4.75, 11.387], ["N", 3.439, 4.784, 11.493], ["Zr", 3.439, 2.628, 12.134], ["N", 1.146, 2.563, 12.204], ["N", 3.439, 0.366, 12.361], ["Zr", 1.146, 0.365, 12.388], ["Zr", 3.439, 0.365, 14.465], ["N", 1.146, 0.366, 14.492], ["N", 3.439, 2.563, 14.649], ["Zr", 1.146, 2.628, 14.719], ["N", 5.732, 4.784, 15.36], ["Zr", 3.439, 4.75, 15.465], ["N", 3.439, 6.913, 16.037], ["Zr", 5.732, 6.867, 16.017], ["Zr", 3.439, 9.113, 16.512], ["N", 5.732, 9.143, 16.584], ["N", 1.146, 1.967, 17.015], ["Zr", 3.439, 1.967, 17.063], ["N", 3.439, 4.191, 17.579], ["Zr", 1.146, 4.153, 17.636], ["N", 5.732, 6.401, 18.178], ["Zr", 3.439, 6.378, 18.244], ["Zr", 5.732, 8.622, 18.741], ["N", 3.439, 8.611, 18.755], ["Zr", 1.146, 1.392, 19.302], ["N", 3.439, 1.388, 19.296], ["Zr", 3.439, 3.611, 19.824], ["N", 1.146, 3.607, 19.86], ["N", 3.439, 5.833, 20.445], ["Zr", 5.732, 5.834, 20.43], ["N", 5.732, 8.064, 20.976], ["Zr", 3.439, 8.067, 20.978], ["N", 1.146, 0.836, 21.526], ["Zr", 3.439, 0.827, 21.532], ["N", 3.439, 3.059, 22.073], ["Zr", 1.146, 3.057, 22.081], ["N", 5.732, 5.279, 22.648], ["Zr", 3.439, 5.284, 22.629]], "upper_crystal": {"fills_the_heights_above_A": 22.92, "vectors_A": [[4.5859, 0.0, 0.0], [2.2929, 9.454, 0.0], [2.2929, 2.2245, 0.5561]], "atoms_A": [["Zr", 3.439, 1.946, 17.081], ["N", 1.146, 3.615, 19.861]]}}, "notes_on_the_results": {"doubts": ["In r²SCAN and PBEsol: the program warned of uncompensated moments.", "In PBEsol and LDA: the program warned of lost moment.", "In the transmission's longer slab r²SCAN leaves a force of 0.22 eV/Å on a relaxed atom."]}, "run_times": ["r²SCAN relaxation between two leads, in our DFT code (116 atoms): 37 s on one H100.", "r²SCAN transmission in our DFT code (172 atoms): 203 s on one H100.", "PBEsol transmission in our DFT code (172 atoms): 191 s on one H100.", "LDA transmission in our DFT code (172 atoms): 179 s on one H100."]}